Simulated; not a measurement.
{"formula": "MnRhSn", "space_group": "P6_3/mmc", "property": "magnetocrystalline anisotropy and orbital moments", "method": {"name": "r²SCAN with spin–orbit coupling, in the projected form, by second variation, summed by tetrahedra", "program": "dft", "known_error": "On 20 ferromagnetic metals in our tests, given their measured structures and orders, it had the measured easy direction for 16 and the anisotropy constant within a factor of two for 10, but another order can reverse its sign. r²SCAN has no unique form for spins that can tilt. On 60 random magnets with small cells, in the DFT code but with smearing, older PAW data and coarser k-meshes, the spin–orbit part in its multicollinear form, which we trust less, differed from the projected form's by a median of 21%, and had the other sign for 6. In the projected form, second variation came within 10% of self-consistent runs for 56 of the 58 of those that had both."}, "notes": ["The anisotropy field is 2K/M, the magnetic hardness is √(K/μ₀M²), and the bound on the energy product is for a coercivity as large as that field.", "The anisotropy is for 0 K, and includes the dipolar energy. We haven't tested the orbital moments against measurements.", "The remaining notes are on the crystal's structure and ground state.", "r²SCAN can give a metal moments that are too large, or that the real one lacks, and can choose the wrong order.", "r²SCAN's large moments on Mn made several metals' volumes over 5% too large in our tests."], "caution": "The crystal's structure or ground state is in some doubt; see the notes after the results.", "structure": {"cell": {"a": 4.521, "c": 5.63}, "sites": [["Mn", "2a", 0, 0, 0], ["Rh", "2c", "1/3", "2/3", 0.25], ["Sn", "2d", "1/3", "2/3", 0.75]], "relaxed_in": "r²SCAN", "starting_structure": "a calculated one from the Alexandria database"}, "values": {"anisotropy_constant_MJ_per_m3": 1.17, "anisotropy_energy_meV_per_magnetic_atom": 0.37, "easy_axis": "c", "direction_is_clear_of_the_k_point_error": true, "anisotropy_field_T": 3.1, "magnetic_hardness_parameter": 1.27, "bound_on_the_energy_product_kJ_per_m3": 183, "spin_magnetisation_T": 0.96, "orbital_moments_μB": {"spins along c": {"Mn": 0.018, "Rh": 0.009}, "spins along a": {"Mn": 0.012, "Rh": 0.012}}}, "ground_state": {"method": "r²SCAN", "program": "dft", "energy_above_hull_meV_per_atom": 27, "magnetic_order": "ferromagnetic"}, "notes_on_the_results": {"notes": ["Spin–orbit coupling is added to the collinear state by second variation. In r²SCAN the spin moments within atomic spheres are Mn 4.03, Rh 0.17, Sn −0.06 μB.", "The easy axis is c. Spins at right angles to it, along a, cost 0.365 meV per magnetic atom more, so K = 1.17 MJ/m³, to within about 0.03 from the k-points and how they are summed.", "In meV per magnetic atom, the energy along a less that along c is made of +0.285 from spin–orbit coupling in second variation with smearing, −0.007 from removing the smearing and +0.087 from the dipolar fields between the atoms (without a sample's shape). Half the change in each element's spin–orbit energy is Mn +0.017, Rh +0.216, Sn +0.040. That splits what two elements cause together equally between them, and would add up to the first part if second order were exact.", "Orbital moments are means over a site's atoms, projected on orthogonalised (Löwdin) atomic orbitals, in second variation, and positive where parallel to the atom's spin.", "The dipolar part is summed over the spin density of the run without spin–orbit coupling. It leaves out each atom's field on itself, taking an atom to be all the points that lie nearest to it. With touching spheres as the atoms, it would be +0.086 meV per magnetic atom, in place of +0.087.", "In its projected form, r²SCAN sees the spin density only along the direction that is being tested, so a tilt of the spins away from that direction has no exchange field.", "The finest k-mesh has 12,096 points. The directions' energies are summed on it by tetrahedra, which have no smearing but converge more slowly with the k-mesh. The density, the spin and orbital moments and the elements' shares have a Gaussian smearing of 0.1 eV. The PAW data and the cutoff, of 528 eV, are the defaults of the DFT code.", "The remaining notes are on the crystal's structure and ground state.", "Learned potentials relaxed some other structures of this formula and put them higher, and DFT didn't calculate them, so one may still be lower."]}, "run_times": {"this_property": ["r²SCAN single point (6 atoms, 448 k-points, spin-polarised): 32 s on 4 vCPUs (Intel Xeon).", "NumPy and SciPy, dipolar sum over the spin density: 6 s on 4 vCPUs (Intel Xeon).", "r²SCAN single point with force-theorem magnetic anisotropy, continued from the converged state, 2 runs (6 atoms, 448 k-points, spin-polarised): 3.7 min (3,584-point k-mesh for the non-self-consistent bands) and 5.0 min (12,096-point k-mesh for the non-self-consistent bands) on 4 vCPUs (Intel Xeon).", "Together these used 37 vCPU-minutes."]}}